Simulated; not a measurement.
{"formula": "BiCu3O2(SeO3)2Br", "space_group": "Pmmn", "property": "Bader charges", "method": {"name": "r²SCAN+U+rVV10 (U = 3 eV on Cu), with Bader's analysis of the density", "program": "our DFT code", "known_error": "In our tests on over 100 crystals, our DFT code's and VASP's mean charges of an element differed by 0.01 e in the median, and by about 0.3 e at most, in perchlorates, where our DFT code's match a calculation with all the electrons."}, "notes": ["A Bader charge is not an oxidation state: in a salt it's usually smaller, and in an alloy it also counts how the atoms share the space.", "Our own script averages the atoms' charges, and gives any maximum of the density on a bond between two like atoms of a non-metal or metalloid to those atoms.", "The values leave out spin–orbit coupling.", "The remaining notes are on the crystal's structure and ground state.", "In our tests on ten oxides and oxychlorides of divalent Cu, the gap in r²SCAN with a U missed measured ones by 0.4 eV on average, and was from 1.0 too narrow to 0.4 too wide.", "r²SCAN+U+rVV10 can choose the wrong magnetic order, or give one to a crystal that really has none.", "Where Cu is beyond divalent, the gap and the moments can be false: r²SCAN with a U gave both to LaCuO₃, whose films are paramagnetic metals (Wang et al., arXiv:2504.07369, 2025)."], "caution": "The crystal's structure or ground state is in some doubt; see the notes after the results.", "values": {"mean_charges_e": {"Bi": 2.09, "Cu": 1.21, "Se": 2.08, "Br": -0.7, "O": -1.15}, "mean_basin_volumes_Å3": {"Bi": 17.5, "Cu": 10.4, "Se": 16.0, "Br": 35.1, "O": 13.1}}, "structure": {"origin_choice": 2, "cell": {"a": 6.326, "b": 9.66, "c": 7.231}, "sites": [["Bi", "2a", 0.25, 0.25, 0.2455], ["Cu", "2a", 0.25, 0.25, 0.793], ["Cu", "4c", 0, 0, 0], ["Se", "4e", 0.25, 0.5562, 0.6068], ["Br", "2b", 0.25, 0.75, 0.1522], ["O", "4e", 0.25, 0.1135, 0.9909], ["O", "4e", 0.25, 0.1178, 0.5872], ["O", "8g", 0.0398, 0.5829, 0.7522]], "relaxed_in": "r²SCAN+U+rVV10 (U = 3 eV on Cu)", "starting_structure": "a measured one from the Crystallography Open Database"}, "ground_state": {"method": "r²SCAN+U+rVV10", "program": "our DFT code", "energy_above_hull_meV_per_atom": 0, "magnetic_order": "ferromagnetic", "kind_of_order_is_decided_in_this_method": false}, "notes_on_the_results": {"notes": ["The remaining notes are on the crystal's structure and ground state.", "The magnetic order is undecided, since the lowest states are too close to rank with confidence.", "The gap depends on the order: in r²SCAN+U+rVV10 and on the same k-points, another state, with opposed spins and no net moment, has a gap that is 0.08 eV wider."]}, "run_times": {"this_property": ["Our DFT code, r²SCAN+U+rVV10 single point with Bader charges (30 atoms, 96 k-points, spin-polarised): 89 s on 16 vCPUs (AMD EPYC)."]}}